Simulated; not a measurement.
{"formula": "AgTeS", "space_group": "P1", "property": "electric field gradients and quadrupole couplings", "method": {"name": "r²SCAN+rVV10", "program": "dft", "known_error": "In our tests on 74 crystals, 83 quadrupole couplings of various elements lay typically 10% from the measured ones, and within 25% four times in five, though small ones can be far off."}, "notes": ["The gradients are for atoms at rest. Vzz is the tensor's principal value of largest size. A coupling is the size of eQVzz/h, for the isotope's tabulated quadrupole moment Q (Stone, IAEA, INDC(NDS)-0833, 2021). A site's number counts its element's sites in the structure's order.", "Spin–orbit coupling is left out, which can move the gradients at and beside Te. In our tests it moved some heavy elements' by next to nothing, and Bi's in Bi₂Se₃ by over half.", "The remaining notes are on the crystal's structure and ground state.", "r²SCAN+rVV10 puts Cu's and Ag's filled d levels too high, so such a compound's gap is typically 0.6 to 1.1 eV too narrow, and can close."], "caution": "Some of these results are doubtful; see the notes after them.", "values": {"sites": {"Ag1": {"Vzz_1e21_V_per_m2": 5.95, "asymmetry": 0.72}, "Ag2": {"Vzz_1e21_V_per_m2": 5.78, "asymmetry": 0.58}, "Te1": {"Vzz_1e21_V_per_m2": 77.8, "asymmetry": 0.26}, "Te2": {"Vzz_1e21_V_per_m2": -86.0, "asymmetry": 0.09}, "S1": {"Vzz_1e21_V_per_m2": 5.51, "asymmetry": 0.45, "Vzz_axis": "towards a neighbouring Te", "isotope": "33S", "quadrupole_coupling_size_MHz": 9.24, "highest_NQR_line_MHz": 4.78}, "S2": {"Vzz_1e21_V_per_m2": -15.5, "asymmetry": 0.85, "Vzz_axis": "at 88° to its shortest bond (to Te)", "isotope": "33S", "quadrupole_coupling_size_MHz": 26.0, "highest_NQR_line_MHz": 14.5}}}, "structure": {"cell": {"a": 4.841, "b": 5.374, "c": 6.514, "alpha": 83.49, "beta": 72.12, "gamma": 63.93}, "sites": [["Ag", "1a", 0, 0, 0], ["Ag", "1a", 0.344, 0.3621, 0.2244], ["Te", "1a", 0.0507, 0.4879, 0.8605], ["Te", "1a", 0.7117, 0.6742, 0.5048], ["S", "1a", 0.4895, 0.8399, 0.1662], ["S", "1a", 0.6002, 0.2688, 0.559]], "relaxed_in": "r²SCAN+rVV10", "starting_structure": "a calculated one from the Alexandria database"}, "ground_state": {"method": "r²SCAN+rVV10", "program": "dft", "energy_above_hull_meV_per_atom": 98, "magnetic_order": "none"}, "notes_on_the_results": {"notes": ["By Löwdin's projections, S1's p orbital along the axis of Vzz holds 1.45 electrons, and the two across it 1.64 each on average; S2's p orbital along the axis of Vzz holds 1.81 electrons, and the two across it 1.36 each on average. These counts move charge from anions to cations, so they compare only between sites with like neighbours, and to about 0.03 electron. In our tests such counts followed large changes of a gradient, but not always those of about 10%.", "Where the asymmetry is near 1, Vzz's sign and axis say little.", "The remaining notes are on the crystal's structure and ground state.", "Started from a learned potential's guess instead, DFT relaxes the crystal into another form, with space group P1 and 23.85 Å³ per atom, which is 41 meV per atom lower, and which the energy above the hull doesn't count."]}, "run_times": {"this_property": ["r²SCAN+rVV10 single point with electric field gradients (6 atoms, 280 k-points): 11 s on 16 vCPUs (AMD EPYC).", "r²SCAN+rVV10 single point (6 atoms, 280 k-points): 16 s on 16 vCPUs (AMD EPYC).", "Together these used 7.2 vCPU-minutes."]}}